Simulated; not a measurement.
{"formula": "RbPuCl6", "space_group": "P-31c", "property": "a calculation that gave no result", "of": {"calculation": "the phonons' Boltzmann equation", "settings": {"functional": "r2SCAN", "temperature": 300, "grain": 100}}, "method": {"name": "the phonons' Boltzmann equation, for the crystal as relaxed in r²SCAN+rVV10", "program": "dft"}, "notes": ["The remaining notes are on the crystal's structure and ground state.", "A partly filled 5f shell has several states in r²SCAN, and a calculation can end in one that is up to 0.1 eV per atom above the lowest, with another gap and another ranking of the magnetic orders.", "r²SCAN puts the filled 5f levels of plutonium too high and the empty ones too low, so the real gap may be much wider than r²SCAN's, as it was by 1.5 to 2 eV in our tests of three dioxides.", "r²SCAN+rVV10 can choose the wrong magnetic order, or give one to a crystal that really has none."], "caution": "The crystal's structure or ground state is in some doubt; see the notes after the results.", "structure": {"cell": {"a": 6.833, "c": 12.62}, "sites": [["Rb", "2c", "1/3", "2/3", 0.25], ["Pu", "2b", 0, 0, 0], ["Cl", "12i", 0.0806, 0.3332, 0.6139]], "relaxed_in": "r²SCAN+rVV10", "starting_structure": "a calculated one from the Alexandria database"}, "ground_state": {"method": "r²SCAN+rVV10", "program": "dft", "energy_above_hull_meV_per_atom": 60, "magnetic_order": "antiferromagnetic"}, "notes_on_the_results": {"notes": ["The conductivity isn't settled, since in 1 of the first 2 pairs of displaced supercells the electrons settled with other magnetic moments than the crystal's at rest.", "The remaining notes are on the crystal's structure and ground state.", "The ground state's moments on plutonium are the spins alone, without the orbital moments that spin–orbit coupling brings. The real moments on plutonium, and their order, may be quite different, or they may vanish."]}, "run_times": {"this_calculation": ["Drawing of randomly displaced supercells: 2 s on 4 vCPUs (Intel Xeon).", "r²SCAN+rVV10 single point, 4 runs (spin-polarised): from 33 min (160 atoms, 1 k-point) to 82 min (96 atoms, 4 k-points) on 32 vCPUs (Intel Xeon), summing to 3.7 h.", "r²SCAN+rVV10 single point, with its SCF unconverged, 3 runs (spin-polarised): from 42 min (96 atoms, 4 k-points) to 76 min (160 atoms, 1 k-point) on 16 vCPUs (Intel Xeon), summing to 2.9 h.", "Together these used 166 vCPU-hours."]}}